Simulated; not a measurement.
{"material": "monolayer PdS₂ on CoSi₂(110)", "family": "contacts to monolayer semiconductors", "design": {"channel": "PdS2", "contact": "CoSi2", "face": "(110)"}, "system": "monolayer PdS₂ on CoSi₂(110)", "channel": "PdS₂", "contact": "CoSi₂", "contact_structure": "fluorite", "contact_face": "(110)", "method": "One unstrained sheet on a slab of the contact, relaxed in r²SCAN+rVV10 by our DFT code, with 0.1 eV of Gaussian smearing, from a structure that the learned potential PET-MAD had chosen and relaxed. The free sheet's HSE06 band edges, with spin–orbit shifts from r²SCAN in VASP, are placed by the electrostatic potential at the sheet's innermost atoms. The values are the cells' weighted mean.", "check_against_measurements": {"summary": "Against published spectra of 18 monolayers on clean conductors (such as those of Bruix et al.), hole barriers were 0.20 eV off (root mean square, and 0.64 at worst), and the change from one channel to another 0.13 eV off, while three monolayer transistors' electron barriers (Xing et al. and Liu et al.) were 0.16 to 0.63 eV under the calculated ones. The change from one contact to another is much less sure: in those spectra it was 0.23 eV off, no better than predicting no change (0.20), and in devices, mostly of thicker flakes that were calculated as one sheet, it was 0.34 eV off against 0.42, a gain that rests on one laboratory's series, with only 5 of 14 large calculated changes measured at half their size or more. One more measured contact gave no result, as its relaxation didn't settle. A later comparison, with one spectrum each of MoSSe, WSSe, PtTe₂, phosphorene, arsenene and PbI₂ (such as that of Sakano et al.), was worse: their hole barriers were 0.38 eV off (0.73 for phosphorene), and a change of channel 0.41 eV, against 0.73 for predicting none. Beyond those, only the dichalcogenides of Mo and W, PtSe₂, InSe and GaSe were compared. The other properties, the metallic compounds and most of the other contacts weren't.", "properties": {"electron barrier": {"bar": "missed, with an error of 0.23 eV in a change of contact in spectra, against 0.20 for predicting no change, though it met the bar in devices and, over all the spectra, for a change of channel", "least_change_taken_as_resolved": "0.45 eV"}, "hole barrier": {"bar": "missed, with an error of 0.23 eV in a change of contact in spectra, against 0.20 for predicting no change, though it met the bar in devices and, over all the spectra, for a change of channel", "least_change_taken_as_resolved": "0.45 eV"}}, "failed": {"a barrier's change between two contacts, against spectra": "an error in a change of 0.23 eV, against a bar of 0.40 and 0.20 for predicting no change, though it beat that against devices"}}, "limits": "This is an ideal, clean and static contact to an undoped sheet, unlike a metal that is evaporated straight onto one. The free sheet's edges are moved rigidly, which leaves out the contact's screening of the gap and the mixing of their states. Barriers read from transistors can be far lower. Only pure Fe, Co and Ni have spin, and no charge density wave is looked for, though a contact's free top layer can relax into one. The sheet can shift one thin slab's work function by up to about 0.3 eV.", "caution": "Some of these results are doubtful; see the notes after them.", "definitions": "The electron barrier is the sheet's conduction edge less the Fermi level, and the hole barrier the Fermi level less its valence edge. The spacing is between the two facing planes of atoms. The work of separation parts the two without letting either relax.", "free_sheet": {"structure": "pentagonal", "lattice_A": [5.407, 5.526], "ionisation_energy_eV": 6.224, "electron_affinity_eV": 3.987}, "values": {"electron_barrier_eV": 0.854, "hole_barrier_eV": 1.383, "work_function_of_slab_underside_eV": 5.009, "vacuum_level_change_on_adding_sheet_eV": 0.241, "rigid_work_of_separation_J_per_m2": 1.408, "spacing_between_outer_planes_A": 2.18}, "cells": [{"contact_thickness": "5 planes", "contact_strains": [0.0189, -0.0182], "area_A2": 59.76, "weight": 0.5, "values": {"electron_barrier_eV": 0.842, "hole_barrier_eV": 1.395, "work_function_of_slab_underside_eV": 5.031, "vacuum_level_change_on_adding_sheet_eV": 0.209, "rigid_work_of_separation_J_per_m2": 1.416, "spacing_between_outer_planes_A": 2.179}, "largest_force_eV_per_A": 0.035, "structure_from_learned_potential": {"cell_A": [[5.407, 0.0, 0.0], [0.0, 11.052, 0.0], [0.0, 0.0, 25.331]], "symbols": ["S", "S", "Pd", "Pd", "S", "S", "S", "S", "Pd", "Pd", "S", "S", "Si", "Si", "Si", "Co", "Co", "Co", "Si", "Si", "Si", "Si", "Si", "Si", "Co", "Co", "Co", "Si", "Si", "Si", "Si", "Si", "Si", "Co", "Co", "Co", "Si", "Si", "Si", "Si", "Si", "Si", "Co", "Co", "Co", "Si", "Si", "Si", "Si", "Si", "Si", "Co", "Co", "Co", "Si", "Si", "Si"], "positions_A": [[1.528, 9.852, 18.086], [3.186, 12.777, 18.331], [3.667, 10.625, 17.678], [6.487, 13.351, 17.618], [4.305, 13.791, 16.804], [5.825, 11.232, 16.991], [1.75, 15.447, 18.331], [3.021, 18.169, 17.647], [3.611, 16.037, 17.066], [6.344, 18.878, 16.975], [4.208, 19.69, 16.684], [5.658, 16.727, 16.046], [-0.036, -0.006, 14.502], [0.022, 3.681, 14.369], [0.049, 7.354, 14.418], [4.047, 5.518, 14.5], [4.052, 9.124, 14.569], [4.065, 1.916, 14.644], [2.706, 3.713, 14.39], [2.736, 7.337, 14.352], [2.813, 0.018, 14.387], [2.704, 9.21, 12.614], [2.704, 1.842, 12.614], [2.704, 5.526, 12.614], [1.352, 3.684, 12.636], [1.352, 7.368, 12.636], [1.352, 0.0, 12.636], [0.0, 1.842, 12.614], [0.0, 5.526, 12.614], [0.0, 9.21, 12.614], [5.407, 7.368, 10.743], [5.407, 11.052, 10.743], [5.407, 3.684, 10.743], [4.055, 1.842, 10.737], [4.055, 5.526, 10.737], [4.055, 9.21, 10.737], [2.704, 0.0, 10.743], [2.704, 3.684, 10.743], [2.704, 7.368, 10.743], [2.704, 5.526, 8.846], [2.704, 9.21, 8.846], [2.704, 1.842, 8.846], [1.352, 0.0, 8.892], [1.352, 3.684, 8.892], [1.352, 7.368, 8.892], [0.0, 9.21, 8.846], [0.0, 1.842, 8.846], [0.0, 5.526, 8.846], [0.0, 3.684, 7.053], [0.0, 7.368, 7.053], [0.0, 0.0, 7.053], [4.055, 9.21, 7.0], [4.055, 1.842, 7.0], [4.055, 5.526, 7.0], [2.704, 7.368, 7.053], [2.704, 11.052, 7.053], [2.704, 3.684, 7.053]]}, "structure_after_dft": {"cell_A": [[5.407, 0.0, 0.0], [0.0, 11.052, 0.0], [0.0, 0.0, 25.331]], "symbols": ["S", "S", "Pd", "Pd", "S", "S", "S", "S", "Pd", "Pd", "S", "S", "Si", "Si", "Si", "Co", "Co", "Co", "Si", "Si", "Si", "Si", "Si", "Si", "Co", "Co", "Co", "Si", "Si", "Si", "Si", "Si", "Si", "Co", "Co", "Co", "Si", "Si", "Si", "Si", "Si", "Si", "Co", "Co", "Co", "Si", "Si", "Si", "Si", "Si", "Si", "Co", "Co", "Co", "Si", "Si", "Si"], "positions_A": [[1.432, 9.887, 18.127], [3.123, 12.768, 18.309], [3.57, 10.627, 17.582], [6.426, 13.356, 17.585], [4.243, 13.801, 16.784], [5.762, 11.247, 16.946], [1.71, 15.44, 18.348], [2.938, 18.166, 17.699], [3.538, 16.041, 17.052], [6.243, 18.902, 17.066], [4.135, 19.669, 16.696], [5.64, 16.757, 16.087], [-0.035, -0.014, 14.493], [0.011, 3.68, 14.351], [0.041, 7.365, 14.402], [4.063, 5.529, 14.482], [4.044, 9.126, 14.567], [4.069, 1.908, 14.623], [2.702, 3.725, 14.402], [2.733, 7.325, 14.332], [2.799, 0.014, 14.394], [2.704, 9.21, 12.602], [2.704, 1.842, 12.602], [2.704, 5.526, 12.602], [1.352, 3.684, 12.63], [1.352, 7.368, 12.63], [1.352, 0.0, 12.63], [0.0, 1.842, 12.602], [0.0, 5.526, 12.602], [0.0, 9.21, 12.602], [5.407, 7.368, 10.742], [5.407, 11.052, 10.742], [5.407, 3.684, 10.742], [4.055, 1.842, 10.74], [4.055, 5.526, 10.74], [4.055, 9.21, 10.74], [2.704, 0.0, 10.742], [2.704, 3.684, 10.742], [2.704, 7.368, 10.742], [2.704, 5.526, 8.863], [2.704, 9.21, 8.863], [2.704, 1.842, 8.863], [1.352, 0.0, 8.893], [1.352, 3.684, 8.893], [1.352, 7.368, 8.893], [0.0, 9.21, 8.863], [0.0, 1.842, 8.863], [0.0, 5.526, 8.863], [0.0, 3.684, 7.069], [0.0, 7.368, 7.069], [0.0, 0.0, 7.069], [4.055, 9.21, 6.992], [4.055, 1.842, 6.992], [4.055, 5.526, 6.992], [2.704, 7.368, 7.069], [2.704, 11.052, 7.069], [2.704, 3.684, 7.069]]}}, {"contact_thickness": "6 planes", "contact_strains": [0.0189, -0.0182], "area_A2": 59.76, "weight": 0.5, "values": {"electron_barrier_eV": 0.866, "hole_barrier_eV": 1.371, "work_function_of_slab_underside_eV": 4.987, "vacuum_level_change_on_adding_sheet_eV": 0.274, "rigid_work_of_separation_J_per_m2": 1.4, "spacing_between_outer_planes_A": 2.181}, "largest_force_eV_per_A": 0.028, "structure_from_learned_potential": {"cell_A": [[5.407, 0.0, 0.0], [0.0, 11.052, 0.0], [0.0, 0.0, 27.209]], "symbols": ["S", "S", "Pd", "Pd", "S", "S", "S", "S", "Pd", "Pd", "S", "S", "Si", "Si", "Si", "Co", "Co", "Co", "Si", "Si", "Si", "Si", "Si", "Si", "Co", "Co", "Co", "Si", "Si", "Si", "Si", "Si", "Si", "Co", "Co", "Co", "Si", "Si", "Si", "Si", "Si", "Si", "Co", "Co", "Co", "Si", "Si", "Si", "Si", "Si", "Si", "Co", "Co", "Co", "Si", "Si", "Si", "Co", "Co", "Co", "Si", "Si", "Si", "Si", "Si", "Si"], "positions_A": [[1.755, 4.409, 20.203], [3.022, 7.133, 19.531], [3.62, 5.003, 18.949], [6.341, 7.844, 18.871], [4.206, 8.65, 18.565], [5.666, 5.71, 17.925], [1.528, 9.869, 19.976], [3.191, 12.794, 20.209], [3.667, 10.639, 19.559], [6.491, 13.365, 19.495], [4.31, 13.807, 18.682], [5.826, 11.243, 18.875], [-0.035, -0.003, 16.371], [0.037, 3.675, 16.244], [0.046, 7.354, 16.28], [4.049, 5.511, 16.384], [4.053, 9.125, 16.446], [4.064, 1.92, 16.522], [2.687, 3.71, 16.268], [2.738, 7.336, 16.218], [2.807, 0.02, 16.258], [2.704, 9.21, 14.493], [2.704, 1.842, 14.493], [2.704, 5.526, 14.493], [1.352, 3.684, 14.494], [1.352, 7.368, 14.494], [1.352, 0.0, 14.494], [0.0, 1.842, 14.493], [0.0, 5.526, 14.493], [0.0, 9.21, 14.493], [5.407, 7.368, 12.597], [5.407, 11.052, 12.597], [5.407, 3.684, 12.597], [4.055, 1.842, 12.638], [4.055, 5.526, 12.638], [4.055, 9.21, 12.638], [2.704, 0.0, 12.597], [2.704, 3.684, 12.597], [2.704, 7.368, 12.597], [2.704, 5.526, 10.758], [2.704, 9.21, 10.758], [2.704, 1.842, 10.758], [1.352, 0.0, 10.719], [1.352, 3.684, 10.719], [1.352, 7.368, 10.719], [0.0, 9.21, 10.758], [0.0, 1.842, 10.758], [0.0, 5.526, 10.758], [0.0, 3.684, 8.845], [0.0, 7.368, 8.845], [0.0, 0.0, 8.845], [4.055, 9.21, 8.896], [4.055, 1.842, 8.896], [4.055, 5.526, 8.896], [2.704, 7.368, 8.845], [2.704, 11.052, 8.845], [2.704, 3.684, 8.845], [1.352, 7.368, 7.0], [1.352, 11.052, 7.0], [1.352, 3.684, 7.0], [0.0, 5.526, 7.057], [0.0, 9.21, 7.057], [0.0, 1.842, 7.057], [2.704, 1.842, 7.057], [2.704, 5.526, 7.057], [2.704, 9.21, 7.057]]}, "structure_after_dft": {"cell_A": [[5.407, 0.0, 0.0], [0.0, 11.052, 0.0], [0.0, 0.0, 27.209]], "symbols": ["S", "S", "Pd", "Pd", "S", "S", "S", "S", "Pd", "Pd", "S", "S", "Si", "Si", "Si", "Co", "Co", "Co", "Si", "Si", "Si", "Si", "Si", "Si", "Co", "Co", "Co", "Si", "Si", "Si", "Si", "Si", "Si", "Co", "Co", "Co", "Si", "Si", "Si", "Si", "Si", "Si", "Co", "Co", "Co", "Si", "Si", "Si", "Si", "Si", "Si", "Co", "Co", "Co", "Si", "Si", "Si", "Co", "Co", "Co", "Si", "Si", "Si", "Si", "Si", "Si"], "positions_A": [[1.731, 4.409, 20.223], [2.961, 7.135, 19.591], [3.562, 5.014, 18.931], [6.264, 7.878, 18.969], [4.154, 8.63, 18.585], [5.666, 5.755, 17.966], [1.461, 9.917, 20.008], [3.143, 12.791, 20.184], [3.596, 10.651, 19.455], [6.451, 13.382, 19.451], [4.265, 13.825, 18.66], [5.79, 11.268, 18.814], [-0.03, -0.01, 16.361], [0.045, 3.675, 16.242], [0.042, 7.364, 16.271], [4.069, 5.521, 16.367], [4.048, 9.129, 16.444], [4.068, 1.904, 16.49], [2.675, 3.719, 16.294], [2.735, 7.324, 16.204], [2.801, 0.01, 16.259], [2.704, 9.21, 14.485], [2.704, 1.842, 14.485], [2.704, 5.526, 14.485], [1.352, 3.684, 14.489], [1.352, 7.368, 14.489], [1.352, 0.0, 14.489], [0.0, 1.842, 14.485], [0.0, 5.526, 14.485], [0.0, 9.21, 14.485], [5.407, 7.368, 12.604], [5.407, 11.052, 12.604], [5.407, 3.684, 12.604], [4.055, 1.842, 12.62], [4.055, 5.526, 12.62], [4.055, 9.21, 12.62], [2.704, 0.0, 12.604], [2.704, 3.684, 12.604], [2.704, 7.368, 12.604], [2.704, 5.526, 10.755], [2.704, 9.21, 10.755], [2.704, 1.842, 10.755], [1.352, 0.0, 10.743], [1.352, 3.684, 10.743], [1.352, 7.368, 10.743], [0.0, 9.21, 10.755], [0.0, 1.842, 10.755], [0.0, 5.526, 10.755], [0.0, 3.684, 8.863], [0.0, 7.368, 8.863], [0.0, 0.0, 8.863], [4.055, 9.21, 8.892], [4.055, 1.842, 8.892], [4.055, 5.526, 8.892], [2.704, 7.368, 8.863], [2.704, 11.052, 8.863], [2.704, 3.684, 8.863], [1.352, 7.368, 6.992], [1.352, 11.052, 6.992], [1.352, 3.684, 6.992], [0.0, 5.526, 7.075], [0.0, 9.21, 7.075], [0.0, 1.842, 7.075], [2.704, 1.842, 7.075], [2.704, 5.526, 7.075], [2.704, 9.21, 7.075]]}}], "notes_on_the_results": {"notes": ["in the first cell, the atoms of the sheet's lowest plane lie from 1.64 to 2.50 Å over the contact's top plane, and the barriers are means over places that differ by up to 0.11 eV", "in the second cell, the atoms of the sheet's lowest plane lie from 1.64 to 2.49 Å over the contact's top plane, and the barriers are means over places that differ by up to 0.09 eV", "a bond in the sheet has changed by over 10%, so the barriers only say where the free sheet's edges would lie"]}, "run_times": ["starting structure from the learned potential PET-MAD, 2 runs (57 to 66 atoms): 85 to 87 s each on 16 vCPUs (AMD EPYC).", "r²SCAN+rVV10 relaxation in our DFT code, 2 runs (57 to 66 atoms): 185 to 216 s each on 16 vCPUs (AMD EPYC).", "r²SCAN+rVV10 single point in our DFT code, 2 runs (57 to 66 atoms): 126 to 226 s each on 16 vCPUs (AMD EPYC, Intel Xeon).", "r²SCAN+rVV10 single points on the whole and its two parts in our DFT code, 2 runs (57 to 66 atoms): 144 to 256 s each on 16 vCPUs (AMD EPYC, Intel Xeon)."]}